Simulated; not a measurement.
{"formula": "V3O5F3", "space_group": "Cc", "property": "refractive index and optical absorption", "method": {"name": "r²SCAN+U by independent particles, moved to HSE06's gap, without excitons, local fields, phonons or spin–orbit coupling", "program": "dft", "known_error": "We have no test on magnets, and in our tests on 54 other crystals with direct gaps over 1.2 eV, it missed the refractive index measured below the gap by 3% on average."}, "notes": ["HSE06 can hold up moments and open a false gap in a compound that is really a metal, as many with one d electron or a mixed valence are.", "The onsets share the error of HSE06's gap. In our tests on seven magnetic oxides of Ti or V, HSE06's gap was 0.9 to 2.2 eV wider than the measured one.", "The remaining notes are on the crystal's structure and ground state.", "r²SCAN+U can choose the wrong magnetic order, or give one to a crystal that really has none.", "A U can give moments to a compound with one d electron that really has none, as it does the metal SrVO₃, and VO₂, whose ions really pair."], "caution": "Some of these results are doubtful; see the notes after them.", "structure": {"cell": {"a": 8.929, "b": 11.259, "c": 4.896, "beta": 90.89}, "sites": [["V", "4a", 0, 0.0711, 0], ["V", "4a", 0.0096, 0.4044, 0.5169], ["V", "4a", 0.2591, 0.1656, 0.5048], ["O", "4a", 0.1326, 0.0645, 0.6372], ["O", "4a", 0.1361, 0.3035, 0.6058], ["O", "4a", 0.3872, 0.1706, 0.8126], ["O", "4a", 0.3974, 0.073, 0.3171], ["O", "4a", 0.4019, 0.4527, 0.7761], ["F", "4a", 0.1177, 0.46, 0.2017], ["F", "4a", 0.1458, 0.1793, 0.151], ["F", "4a", 0.3854, 0.3032, 0.35]], "relaxed_in": "r²SCAN+U (U = 1 eV on V)", "starting_structure": "a calculated one from the Materials Project"}, "values": {"refractive_index_at_long_wavelengths": 2.28, "electronic_permittivity": 5.21, "refractive_index_at_589_nm": 2.54, "refractive_index_at_589_nm_by_polarisation": {"along b": 2.35, "at 22° from c": 2.6, "at 21° from a": 2.66}, "birefringence_at_long_wavelengths": 0.225, "birefringence_at_589_nm": 0.31, "abbe_number": null, "onset_of_direct_absorption_at_1_per_μm_eV": 2.23, "onset_above_band_gap_eV": 0.14, "onset_of_direct_absorption_at_10_per_μm_eV": 2.53, "direct_absorption_at_589_nm_per_μm": 0.066, "efficiency_of_an_ideal_solar_cell_0.5_μm_thick_by_direct_absorption_percent": 16.7}, "ground_state": {"method": "r²SCAN+U", "program": "dft", "energy_above_hull_meV_per_atom": 60, "magnetic_order": "ferromagnetic", "kind_of_order_is_decided_in_this_method": false}, "notes_on_the_results": {"notes": ["Every transition is moved up by 1.42 eV, which makes the least direct gap 2.09 eV, as in HSE06. That is also its band gap.", "The transition across r²SCAN+U's least direct gap, at Γ, is forbidden or nearly so: its Kane energy 2|p|²/m is under 0.01 eV. The first transition at that point whose mean Kane energy is 1 eV or more lies 2.88 eV higher.", "Some polarisation reaches 1 per μm at 2.18 eV, and at 2.36 eV all of them do, a spread of 0.18 eV. The first polarisation lies at 28° from c and the last at 34° from a, 83° apart.", "Up to 9 eV, the mean ε₂, smoothed by 0.1 eV, has peaks of 2.6 at 3.0 eV, 5.2 at 5.2 eV and 5.4 at 6.6 eV.", "Light of 589 nm lies above the direct gap, so the index there is the real part of a complex one, which we haven't tested and which can change fast with the wavelength. The mean index rises by 0.3333 from 656 to 486 nm, for an Abbe number of 4.6, which doesn't count, since the crystal absorbs at or near those wavelengths.", "Sunlight (AM1.5G) offers 12.7 mA/cm² above the band gap of 2.09 eV, of which a film 500 nm thick on a mirror, with no reflection at its front, absorbs 10.1. With only the radiative loss of a perfect absorber with that gap, a film's efficiency would be 16.7%. That is as uncertain as the absorption near the edge.", "The shift exceeds the gap that it corrects, so the strength of the absorption near the edge is uncertain. Where that absorption is strong, the index is uncertain too, even at long wavelengths. In a magnet one shift for all transitions is crude, and those within an ion's own shell, which colour many such crystals, are missing.", "The remaining notes are on the crystal's structure and ground state.", "Another structure of this formula, one from Alexandria in space group Cc too but with its atoms arranged differently, lies 13 meV per atom below the crystal.", "The magnetic order is undecided, since the lowest states are too close to rank with confidence.", "The gap depends on the order: in r²SCAN+U and on the same k-points, another state, with opposed spins and no net moment, has a gap that is 0.15 eV wider."]}, "run_times": {"this_property": ["HSE06 single point with band energies (22 atoms, 30 k-points, bands at 4 k-points, spin-polarised): 91 s on 16 vCPUs (AMD EPYC).", "r²SCAN+U single point with independent-particle optics (22 atoms, 192 k-points, 96-point k-mesh for the optics, 180 bands, k·p interpolation between the k-points, spin-polarised): 98 s on 16 vCPUs (AMD EPYC).", "r²SCAN+U single point with independent-particle optics (22 atoms, 192 k-points, 1 k-point for the optics, 58 empty bands, spin-polarised): 2.0 min on 16 vCPUs (AMD EPYC).", "Together these used 83 vCPU-minutes."]}}